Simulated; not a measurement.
{"title": "HF breaking the Si–O back bond of (*O)₃SiF, with H₂O as the proton's relay, on amorphous SiO₂ with 4.1 OH per nm², at site 1", "sort": "cleavage of a back bond", "process": "chemical etching, by neutral molecules or atoms in a vacuum, with no ions, light or solvent", "equation": "(*O)₃SiF + HF(g) + H₂O(g) → (*O)₂SiF₂ + *OH + H₂O(g)", "notation": "A star marks an atom that is bound to the rest of the solid, a dot a dangling bond, and (g) one molecule or atom in the gas.", "surface": "amorphous SiO₂ with 4.1 OH per nm². On the reacting Si atom, F took the place of OH. The values are those of this slab's site 1 alone, and a glass's other sites can differ widely, even with the same formula.", "molecules": ["HF, hydrogen fluoride", "H₂O, water"], "series": [{"series": "A molecule breaks one of a surface atom's bonds (the proton's relay: H₂O; the surface: amorphous SiO₂ with 4.1 OH per nm²; the site: 1; the bond: to *O (a back bond); the atom's end groups: F; the atom's bonds to the solid: 3)", "what_changes": "the etchant", "here": "HF"}, {"series": "A molecule breaks one of a surface atom's bonds (the etchant: HF; the surface: amorphous SiO₂ with 4.1 OH per nm²; the site: 1; the bond: to *O (a back bond); the atom's end groups: F; the atom's bonds to the solid: 3)", "what_changes": "the proton's relay", "here": "H₂O"}, {"series": "A molecule breaks one of a surface atom's bonds (the etchant: HF; the proton's relay: H₂O; the surface: amorphous SiO₂ with 4.1 OH per nm²; the site: 1; the bond: to *O (a back bond); the atom's bonds to the solid: 3)", "what_changes": "the atom's end groups", "here": "F"}, {"series": "A molecule breaks one of a surface atom's bonds (the etchant: HF; the proton's relay: H₂O; the atom's end groups: F; the atom's bonds to the solid: 3; the kind of bond: one to the solid)", "what_changes": "the surface and its site, and where an atom has unlike bonds the one that breaks", "here": "amorphous SiO₂ with 4.1 OH per nm²; site 1; (*O)₃SiF; bond to *O (a back bond)"}, {"series": "A molecule breaks one of a surface atom's bonds (the etchant: HF; the proton's relay: H₂O; the surface: amorphous SiO₂ with 4.1 OH per nm²; the site: 1; the atom's end groups at first: F; the kind of bond: one to the solid; the earlier steps' gas: HF)", "what_changes": "the number of earlier steps on that atom", "here": "0, (*O)₃SiF, bond to *O (a back bond)"}, {"series": "A molecule breaks one of a surface atom's bonds (the etchant: HX; the proton's relay: H₂O; the surface: amorphous SiO₂ with 4.1 OH per nm²; the site: 1; the bond: to *O (a back bond); the atom's end groups: X; the atom's bonds to the solid: 3)", "what_changes": "the halogen X", "here": "F"}], "method": {"slab": "The slab was cut from a glass that the learned potential PET-MAD-S 1.6 quenched from the melt, and that r²SCAN+rVV10 relaxed to zero stress. Its lower part is held, and the cut bonds there are capped with H or OH. That potential chose which silanols to condense, and annealed the top, and r²SCAN+rVV10 then chose among several forms. For this record DFT relaxed all but the 34 held atoms of the slab's 100 (Si₂₉H₁₁O₅₉F), in a periodic cell of 12.05 by 12.04 Å at 91° (1.45 nm²) that is 25 Å high.", "dft": "Plane-wave PAW DFT, with a cutoff of 570 eV (around which the plane waves fade out), the Γ point alone, Gaussian smearing of 0.01 eV and a dipole correction. Each gas is one molecule in a box, at the same cutoff. Structures were converged on r²SCAN+rVV10's own forces, to 0.03 eV/Å unless a doubt says otherwise, by our optimiser, in which a learned potential only chooses the next point. Each energy is then a single point with a search for lower electronic states, magnetic ones included. The values in HSE06-D3(BJ), rev-vdW-DF2, RPBE and ωB97M-V are such single points on r²SCAN+rVV10's structures, and not those methods' own minima or saddles. RPBE has no dispersion term, so can put a state that dispersion binds, as it does a large adsorbed molecule, far too high.", "search": "Paths were searched with the potential PET-MAD (PET-MAD-S 1.6, learned from r²SCAN without spin), with D3(BJ) added. From 3 choices of reacting atoms it relaxed 228 poses with the bonds half made, tried to climb from 27 of them to saddles, and drove the bonds from 16 other starts, and found 14 paths, repeats included. 5 of the lowest paths were then tried in DFT. The record gives one that runs downhill from the gas if there is one, and otherwise the lowest, preferring those without side reactions. Each saddle has a negative curvature in DFT, and was followed down on both sides. A lower path, or another reaction altogether, may exist. Any barrier between the gas and the path's start wasn't searched for in DFT. Beside those counts, a second search from 40 new starts, with another learned potential, offered DFT two further paths. The lowest product was also sought by a second search, from new starts. Adsorbed forms were then sought again, by 236 relaxations on PET-MAD, this time also keeping those in which a proton passes to a base. DFT relaxed none of the new forms.", "clusters": "A value “on a cluster” is the slab's in ωB97M-V, plus the named method's less ωB97M-V's on H8F2O4Si2, which is cut from each structure around the reacting atoms, with H on its 5 cut bonds. A gas is its own cluster. Those runs are the DFT code's, all-electron and scalar-relativistic, with the functionals in x2c-TZVPPall with added diffuse functions, and with no counterpoise correction. CCSD(T) is on restricted Hartree–Fock orbitals, with a frozen core and frozen natural orbitals, in x2c-TZVPPall, and MP2 adds the step to x2c-QZVPPall with diffuse functions, without extrapolating. Whatever the cluster leaves out, such as most of a molecule's binding by dispersion, stays the hybrid's. As a test of the cut, the change from r²SCAN+rVV10 to ωB97M-V in the barrier differs by 0.05 eV between cluster and slab, or 6% of that value.", "zero_point_terms": "They are harmonic, from the vibrations of 11 atoms at and around the reacting bonds, with all the others held.", "warnings": "The optimiser's points go through the program's interface for dynamics, which can warn of a trajectory's energy whenever the search jumps to an unrelated structure. A real change of electronic state at a given structure shows against its single point, and is then listed as a doubt."}, "known_errors": ["Where 17 saddles from the same search were set against experiments, mostly for small molecules on silicon and metals, r²SCAN+rVV10's energy from the gas was off by 0.38 eV on average (70% of their mean size), and too low in 16. Against seven measured activation energies of eliminations from silanes, halodisilanes and germanes in the gas, r²SCAN+rVV10 with zero-point terms was off by 0.18 eV on average (8%), and missed our mark on the changes between like reactions (0.28 eV off, or about 100% of their mean size). On those molecules ωB97M-V (7%) and CCSD(T) (5%) met our marks. The highest step of one atom's removal didn't predict the measured activation energies of eight whole etches of Si and SiO₂, and missed our mark. Three of those, all by halogens or their atoms, had a stage for which no path to a stable product was found, and the other five were off by 0.8 eV on average (about 80%).", "In a random 44 steps with a whole barrier, a harder search from another seed moved that by a mean 0.04 eV (3%), and lowered no highest saddle by over 0.05 eV, but in two it found only a barrier 0.3 or 0.5 eV (5 or 48%) higher. Of eight with a partial or stray path, it lowered one by 1.05 eV (75% of those barriers' mean). Of 11 with no barrier, it gave a saddle in one. ", "Energies are electronic ones, extrapolated to no smearing, with no zero-point, thermal or entropy terms and no spin–orbit coupling. They hold for this slab and coverage, and the slab's size wasn't varied for this case.", "A lower adsorbed form may still lie nearby. "], "doubts": ["This is one patch of 1.5 nm² of one glass, whose sites differ from each other and from other patches'. It has strained small rings, and hollows about 5 Å deep.", "Some of these results are doubtful; see the notes after them."], "reacting_bonds": {"mechanism_searched": "The reacting Si atom gains F, and the O atom from which it parts gains H. The proton goes by way of H₂O, which takes it and gives up one of its own.", "site_and_mechanism": "by a relay", "bonds_to_form": ["Si74–F101", "O103–H102", "O63–H104"], "bonds_to_break": ["F101–H102", "O103–H104", "Si74–O63"]}, "outcome": "One saddle was found on the path.", "values": [{"quantity": "barrier", "definition": "The energy of the saddle less that of the adsorbed complex. The path itself starts 0.18 eV above the latter, and no barrier between those two was calculated.", "eV": {"r²SCAN+rVV10": 0.83, "CCSD(T) on a cluster": 1.03, "HSE06-D3(BJ)": 0.91, "rev-vdW-DF2": 0.8, "RPBE": 0.96, "ωB97M-V": 0.93}, "agreement": "The slab's 4 methods with dispersion span 0.13 eV, or 16% of r²SCAN+rVV10's value.", "zero_point_term_to_add_eV": {"r²SCAN+rVV10": -0.01}}, {"quantity": "saddle's energy from the gas", "definition": "The energy of the saddle less that of the reactants apart. It's negative where the saddle lies below the gas's level.", "eV": {"r²SCAN+rVV10": -0.44, "CCSD(T) on a cluster": -0.13, "HSE06-D3(BJ)": -0.21, "rev-vdW-DF2": -0.33, "RPBE": 0.53, "ωB97M-V": -0.26}, "agreement": "The slab's 4 methods with dispersion agree on the sign, and span 0.23 eV, or 52% of r²SCAN+rVV10's value. RPBE, without dispersion, has the opposite sign to r²SCAN+rVV10.", "zero_point_term_to_add_eV": {"r²SCAN+rVV10": 0.16}}, {"quantity": "reverse barrier", "definition": "The energy of the saddle less that of the path's end.", "eV": {"r²SCAN+rVV10": 1.64, "CCSD(T) on a cluster": 1.84, "HSE06-D3(BJ)": 1.75, "rev-vdW-DF2": 1.63, "RPBE": 2.02, "ωB97M-V": 1.72}, "agreement": "The slab's 4 methods with dispersion span 0.12 eV, or 7% of r²SCAN+rVV10's value.", "zero_point_term_to_add_eV": {"r²SCAN+rVV10": -0.02}}, {"quantity": "adsorption energy", "definition": "The energy of the adsorbed complex less that of the reactants apart. It's negative where the gas binds, before it reacts. Only places near the reacting sites were searched.", "eV": {"r²SCAN+rVV10": -1.28, "CCSD(T) on a cluster": -1.16, "HSE06-D3(BJ)": -1.13, "rev-vdW-DF2": -1.13, "RPBE": -0.43, "ωB97M-V": -1.19}, "agreement": "The slab's 4 methods with dispersion agree on the sign, and span 0.15 eV, or 12% of r²SCAN+rVV10's value. RPBE, without dispersion, has the same sign as r²SCAN+rVV10.", "zero_point_term_to_add_eV": {"r²SCAN+rVV10": 0.17}}, {"quantity": "reaction energy", "definition": "The energy of the products apart less that of the reactants apart. It's negative where the step releases energy. The surface after was relaxed from this path's end, and may not be in its lowest form.", "eV": {"r²SCAN+rVV10": -1.38, "CCSD(T) on a cluster": -1.32, "HSE06-D3(BJ)": -1.3, "rev-vdW-DF2": -1.3, "RPBE": -1.24, "ωB97M-V": -1.32}, "agreement": "The slab's 4 methods with dispersion agree on the sign, and span 0.08 eV, or 6% of r²SCAN+rVV10's value. RPBE, without dispersion, has the same sign as r²SCAN+rVV10.", "zero_point_term_to_add_eV": {"r²SCAN+rVV10": 0.09}}, {"quantity": "reaction energy before anything leaves", "definition": "The energy of the path's end less that of the reactants apart.", "eV": {"r²SCAN+rVV10": -2.08, "CCSD(T) on a cluster": -1.97, "HSE06-D3(BJ)": -1.97, "rev-vdW-DF2": -1.96, "RPBE": -1.49, "ωB97M-V": -1.98}, "agreement": "The slab's 4 methods with dispersion agree on the sign, and span 0.12 eV, or 6% of r²SCAN+rVV10's value. RPBE, without dispersion, has the same sign as r²SCAN+rVV10.", "zero_point_term_to_add_eV": {"r²SCAN+rVV10": 0.18}}, {"quantity": "desorption energy of what leaves", "definition": "The energy of the products apart less that of the path's end. It includes the surface's relaxation afterwards, and no barrier to it was searched for.", "eV": {"r²SCAN+rVV10": 0.7, "CCSD(T) on a cluster": 0.65, "HSE06-D3(BJ)": 0.67, "rev-vdW-DF2": 0.66, "RPBE": 0.25, "ωB97M-V": 0.66}, "agreement": "The slab's 4 methods with dispersion agree on the sign, and span 0.04 eV, or 6% of r²SCAN+rVV10's value. RPBE, without dispersion, has the same sign as r²SCAN+rVV10.", "zero_point_term_to_add_eV": {"r²SCAN+rVV10": -0.09}}], "rate_constants": {"about": "log₁₀ of rates in s⁻¹ over one saddle at one site, by harmonic transition-state theory. Each takes its method's energies, and r²SCAN+rVV10's quantum vibrations of the atoms that the zero-point terms cover, with those under 50 cm⁻¹ raised to that. The spread is that of the methods with dispersion. It isn't the whole error, since tunnelling, other paths, anharmonic motion and the other atoms' entropy are left out. None is given where a barrier is too low for the theory, or from a molecule that the method binds by under 3kT. They haven't been checked against measurements, and aren't rates of growth or etching.", "tables": [{"of": "From the adsorbed complex over the saddle. The molecule can desorb instead, so this doesn't rank gases by how readily they react.", "rates": [{"celsius": 25, "log10_per_second": {"r²SCAN+rVV10": -2.4, "CCSD(T) on a cluster": -5.6, "HSE06-D3(BJ)": -3.7, "rev-vdW-DF2": -1.8, "RPBE": -4.6, "ωB97M-V": -4.0}, "spread_in_decades": 3.8}, {"celsius": 250, "log10_per_second": {"r²SCAN+rVV10": 3.4, "CCSD(T) on a cluster": 1.5, "HSE06-D3(BJ)": 2.7, "rev-vdW-DF2": 3.7, "RPBE": 2.2, "ωB97M-V": 2.5}, "spread_in_decades": 2.2}, {"celsius": 600, "log10_per_second": {"r²SCAN+rVV10": 6.4, "CCSD(T) on a cluster": 5.3, "HSE06-D3(BJ)": 6.0, "rev-vdW-DF2": 6.6, "RPBE": 5.7, "ωB97M-V": 5.9}, "spread_in_decades": 1.3}]}, {"of": "Backwards from the path's end over the saddle. The molecule can desorb instead, so this doesn't rank gases by how readily they react.", "rates": [{"celsius": 25, "log10_per_second": {"r²SCAN+rVV10": -15.6, "CCSD(T) on a cluster": -18.9, "HSE06-D3(BJ)": -17.5, "rev-vdW-DF2": -15.4, "RPBE": -22.1, "ωB97M-V": -17.0}, "spread_in_decades": 3.5}, {"celsius": 250, "log10_per_second": {"r²SCAN+rVV10": -4.1, "CCSD(T) on a cluster": -6.0, "HSE06-D3(BJ)": -5.2, "rev-vdW-DF2": -4.0, "RPBE": -7.8, "ωB97M-V": -4.9}, "spread_in_decades": 2.0}, {"celsius": 600, "log10_per_second": {"r²SCAN+rVV10": 1.9, "CCSD(T) on a cluster": 0.8, "HSE06-D3(BJ)": 1.3, "rev-vdW-DF2": 2.0, "RPBE": null, "ωB97M-V": 1.5}, "spread_in_decades": 1.2}]}]}, "notes": ["A separate search over sites and conformers found no product of this equation alone that lies more than 0.05 eV below this path's."], "states": {"about": "All of these are r²SCAN+rVV10's, unless a key names another method. An atom's number is its place in the cell, and a bonded neighbour is any atom within about 1.3 times the sum of the covalent radii, which at a saddle can be a mere contact. Energies count from the surface before the step, with any arriving gas far away. An imaginary wavenumber is from DFT's curvature along a direction that the optimiser's model gave, so its size is a lower limit. Stiff vibrations are the harmonic ones above 1300 cm⁻¹, of the atoms around the reacting bonds alone. A slab's gap and edges are those of the whole thin slab at its k-points, surface states and underside included, so they aren't the material's own. Where a molecule has no bound empty level, its LUMO is a state of its box. The dipole is the whole cell's, and is positive where its positive end is on top.", "in_order": [{"state": "the surface before the step", "is": "a minimum", "lengths_Å": {"Si74–O63": 1.63}, "bonded_neighbours_Å": {"O63": "Si74 1.63, Si48 1.63", "Si74": "F100 1.58, O77 1.60, O78 1.61, O63 1.63"}, "bader_charges_e": {"O63": -1.67, "Si74": 3.36}, "gap_eV": {"r²SCAN+rVV10": 6.23, "HSE06-D3(BJ)": 7.38}, "band_edges_from_the_vacuum_eV": {"r²SCAN+rVV10": {"highest_filled": -8.32, "lowest_empty": -2.09}, "HSE06-D3(BJ)": {"highest_filled": -9.26, "lowest_empty": -1.89}}, "dipole_e_Å": -0.64, "angles_deg": {"Si74–O63–Si48": 125}}, {"state": "the first arriving gas", "is": "a molecule of HF", "lengths_Å": {"F101–H102": 0.92}, "stiff_vibrations_per_cm": [4095], "bonded_neighbours_Å": {"F101": "H102 0.92", "H102": "F101 0.92"}, "bader_charges_e": {"F101": -0.72, "H102": 0.72}, "homo_lumo_gap_eV": {"r²SCAN+rVV10": 9.73, "HSE06-D3(BJ)": 10.74}}, {"state": "the second arriving gas", "is": "a molecule of H₂O", "lengths_Å": {"O103–H104": 0.96}, "stiff_vibrations_per_cm": [1643, 3811, 3912], "bonded_neighbours_Å": {"O103": "H104 0.96, H105 0.96", "H104": "O103 0.96"}, "bader_charges_e": {"O103": -1.14, "H104": 0.57}, "homo_lumo_gap_eV": {"r²SCAN+rVV10": 7.22, "HSE06-D3(BJ)": 7.97}}, {"state": "the adsorbed complex", "is": "a minimum off the path, the lowest that was found with the gas whole, which may lie at another site", "energy_eV": -1.28, "lengths_Å": {"O103–H102": 1.52, "F101–H102": 0.98, "O103–H104": 0.97, "F101–H99": 1.82, "H104–O94": 2.03}, "stiff_vibrations_per_cm": [1664, 2950, 3636, 3770], "bonded_neighbours_Å": {"O94": "H95 0.96, Si72 1.63", "H99": "O98 0.97", "F101": "H102 0.98", "H102": "F101 0.98", "O103": "H105 0.97, H104 0.97", "H104": "O103 0.97"}, "bader_charges_e": {"O94": -1.44, "H99": 0.66, "F101": -0.8, "H102": 0.74, "O103": -1.2, "H104": 0.63, "sum over the atoms from the gas": -0.02}, "gap_eV": {"r²SCAN+rVV10": 6.41, "HSE06-D3(BJ)": 7.55}, "dipole_e_Å": -0.54}, {"state": "the path's start", "is": "a minimum", "energy_eV": -1.1, "lengths_Å": {"Si74–F101": 3.37, "O103–H102": 1.53, "O63–H104": 3.8, "F101–H102": 0.97, "O103–H104": 0.97, "Si74–O63": 1.63}}, {"state": "the saddle", "is": "a saddle", "energy_eV": -0.44, "lengths_Å": {"Si74–F101": 1.78, "O103–H102": 1.03, "O63–H104": 1.51, "F101–H102": 1.44, "O103–H104": 1.04, "Si74–O63": 1.73}, "angles_deg": {"H102–F101–Si74": 120, "O63–Si74–F101": 86, "F101–H102–O103": 146, "H104–O103–H102": 93, "O103–H104–O63": 154, "Si74–O63–H104": 115}, "imaginary_wavenumber_per_cm": 217, "stiff_vibrations_per_cm": [1484, 1653, 2456, 2806, 3707], "bonded_neighbours_Å": {"O63": "Si48 1.64, Si74 1.73", "Si74": "F100 1.62, F101 1.78, O77 1.63, O78 1.71, O63 1.73", "F101": "Si74 1.78", "H102": "O103 1.03", "O103": "H105 0.97, H102 1.03, H104 1.04", "H104": "O103 1.04"}, "bader_charges_e": {"O63": -1.64, "Si74": 3.37, "F101": -0.84, "H102": 0.69, "O103": -1.2, "H104": 0.67}, "gap_eV": {"r²SCAN+rVV10": 5.95, "HSE06-D3(BJ)": 7.1}, "dipole_e_Å": -0.75}, {"state": "the path's end", "is": "a minimum", "energy_eV": -2.08, "lengths_Å": {"Si74–F101": 1.57, "O103–H102": 0.96, "O63–H104": 0.99, "F101–H102": 5.5, "O103–H104": 1.62, "Si74–O63": 3.92}, "stiff_vibrations_per_cm": [1664, 3191, 3678, 3825], "bonded_neighbours_Å": {"O63": "H104 0.99, Si48 1.60", "Si74": "F100 1.57, F101 1.57, O78 1.60, O77 1.61", "F101": "Si74 1.57", "H102": "O103 0.96", "O103": "H102 0.96, H105 0.97", "H104": "O63 0.99"}, "bader_charges_e": {"O63": -1.51, "Si74": 3.38, "F101": -0.86, "H102": 0.6, "O103": -1.2, "H104": 0.68}, "gap_eV": {"r²SCAN+rVV10": 6.1, "HSE06-D3(BJ)": 7.26}, "dipole_e_Å": -0.81}, {"state": "the surface after the step", "is": "a minimum", "lengths_Å": {"Si74–F101": 1.58, "O63–H104": 0.97, "Si74–O63": 4.05}, "stiff_vibrations_per_cm": [3693], "bonded_neighbours_Å": {"O63": "H104 0.97, Si48 1.61", "Si74": "F100 1.57, F101 1.58, O78 1.60, O77 1.60", "F101": "Si74 1.58", "H104": "O63 0.97"}, "bader_charges_e": {"O63": -1.46, "Si74": 3.38, "F101": -0.86, "H104": 0.63}, "gap_eV": {"r²SCAN+rVV10": 6.37, "HSE06-D3(BJ)": 7.51}, "band_edges_from_the_vacuum_eV": {"r²SCAN+rVV10": {"highest_filled": -8.49, "lowest_empty": -2.12}, "HSE06-D3(BJ)": {"highest_filled": -9.44, "lowest_empty": -1.93}}, "dipole_e_Å": -0.67}, {"state": "the leaving gas", "is": "a molecule of H₂O", "lengths_Å": {"O103–H102": 0.96}, "stiff_vibrations_per_cm": [1642, 3810, 3913], "bonded_neighbours_Å": {"H102": "O103 0.96", "O103": "H102 0.96, H105 0.96"}, "bader_charges_e": {"H102": 0.57, "O103": -1.14}, "homo_lumo_gap_eV": {"r²SCAN+rVV10": 7.22, "HSE06-D3(BJ)": 7.97}}]}, "structures": {"about": "Positions in Å of the reacting groups and the atoms that hold them, with the vacuum along +z. The minima and saddles are r²SCAN+rVV10's. The slab is periodic in its plane, so two bonded atoms may be printed a cell apart.", "the path's start": "Si48 7.61 2.44 12.02; O63 7.21 2.76 13.56; Si74 7.45 1.79 14.85; O77 6.25 0.73 14.92; O78 8.81 0.91 14.85; F100 7.45 2.64 16.17; F101 5.70 4.62 15.36; H102 5.32 4.63 14.46; O103 4.65 4.58 13.09; H104 4.66 5.41 12.59; H105 3.71 4.39 13.21", "the saddle": "Si48 7.66 2.44 11.93; O63 7.06 2.74 13.43; Si74 7.33 1.92 14.93; O77 6.20 0.76 15.13; O78 8.52 0.80 14.40; F100 8.33 2.46 16.08; F101 6.21 3.12 15.62; H102 5.26 3.80 14.78; O103 5.07 4.18 13.84; H104 5.84 3.63 13.39; H105 4.19 3.95 13.50", "the path's end": "Si48 7.50 2.57 12.02; O63 6.82 3.20 13.32; Si74 8.04 0.71 16.08; O77 6.91 0.32 15.01; O78 9.50 0.27 15.61; F100 7.74 0.03 17.47; F101 7.99 2.26 16.30; H102 3.82 4.40 13.41; O103 4.71 4.73 13.27; H104 6.01 3.76 13.27; H105 4.61 5.48 12.66"}, "notes_on_the_results": {"doubts": ["The search met a form of the surface 0.24 eV below the one that it began from, and energies count from the lower. A state that doesn't share that form may be too high by about as much."]}, "run_times": ["r²SCAN+rVV10 relaxation, with the learned potential PET-MAD choosing the steps, 15 runs (100 to 105 atoms): 34 to 107 s each on 16 vCPUs (AMD EPYC, Intel Xeon).", "r²SCAN+rVV10 single point, with a search for lower electronic states, 18 runs (100 to 105 atoms): 43 to 135 s each on 16 vCPUs (AMD EPYC, Intel Xeon).", "search for the lowest product with the learned potential PET-MAD and D3(BJ), 2 runs (102 to 105 atoms): 647 to 955 s each on 16 vCPUs (AMD EPYC).", "search for the step's paths with the learned potential PET-MAD and D3(BJ) (105 atoms): 9,203 s on 16 vCPUs (AMD EPYC).", "starts for a second search with the learned potential PET-MAD and D3(BJ) (105 atoms): 420 s on 8 vCPUs (AMD EPYC).", "searches for saddles and their ends with a learned potential, and not DFT (105 atoms): 109 s on one shared H100.", "single points on a second search's paths with the learned potential PET-MAD and D3(BJ) (105 atoms): 295 s on 4 vCPUs (AMD EPYC).", "r²SCAN+rVV10 relaxation of a molecule in the DFT code, with the learned potential PET-MAD choosing the steps, 3 runs (2 to 3 atoms): 11 to 31 s each on 8 vCPUs (AMD EPYC).", "r²SCAN+rVV10 single point of a molecule in the DFT code, with a search for lower electronic states, 3 runs (2 to 3 atoms): 12 to 27 s each on 8 vCPUs (AMD EPYC).", "r²SCAN+rVV10 search for saddles and their ends in the DFT code, with the learned potential PET-MAD choosing the steps (105 atoms): 1,280 s on 16 vCPUs (AMD EPYC).", "first guesses at the step's saddles with the learned potential PET-MAD and D3(BJ) (102 atoms): 290 s on 16 vCPUs (Intel Xeon).", "relaxations with a learned potential, and not DFT (102 atoms): 79 s on one shared H100.", "checks of the proposed structures with the learned potential PET-MAD and D3(BJ) (102 atoms): 20 s on 8 vCPUs (AMD EPYC).", "rev-vdW-DF2 single point of a molecule in the DFT code, with a search for lower electronic states, 3 runs (2 to 3 atoms): 9 to 21 s each on 8 vCPUs (AMD EPYC).", "RPBE single point of a molecule in the DFT code, with a search for lower electronic states, 3 runs (2 to 3 atoms): 6 to 13 s each on 8 vCPUs (AMD EPYC).", "HSE06-D3(BJ) single point of a molecule in the DFT code, with a search for lower electronic states, 3 runs (2 to 3 atoms): 12 to 20 s each on 8 vCPUs (AMD EPYC).", "ωB97M-V single point of a molecule in the DFT code, with a search for lower electronic states, 3 runs (2 to 3 atoms): 30 to 63 s each on 8 vCPUs (AMD EPYC).", "rev-vdW-DF2 single point, with a search for lower electronic states (100 atoms): 38 s on 16 vCPUs (AMD EPYC).", "RPBE single point, with a search for lower electronic states (100 atoms): 58 s on 16 vCPUs (Intel Xeon).", "HSE06-D3(BJ) single point, with a search for lower electronic states (100 atoms): 12 s on one H200.", "ωB97M-V single point, with a search for lower electronic states (100 atoms): 21 s on one H200.", "rev-vdW-DF2 single points on 4 structures in the DFT code, with a search for lower electronic states (105 atoms): 415 s on 16 vCPUs (Intel Xeon).", "RPBE single points on 4 structures in the DFT code, with a search for lower electronic states (105 atoms): 118 s on 16 vCPUs (AMD EPYC).", "HSE06-D3(BJ) single points on 4 structures in the DFT code, with a search for lower electronic states (105 atoms): 42 s on one H200.", "ωB97M-V single points on 4 structures in the DFT code, with a search for lower electronic states (105 atoms): 80 s on one H200.", "r²SCAN+rVV10 force constants by finite differences in the DFT code, 5 runs (100 to 105 atoms): 561 to 1,065 s each on 16 vCPUs (AMD EPYC, Intel Xeon).", "r²SCAN+rVV10 force constants by finite differences in the DFT code, 3 runs (2 to 3 atoms): 25 to 80 s each on 8 vCPUs (AMD EPYC).", "search for adsorbed complexes with the learned potential PET-MAD and D3(BJ), 2 runs (105 atoms): 867 to 954 s each on 16 vCPUs (AMD EPYC).", "single points of a molecule or a capped cluster in HSE06-D3(BJ), ωB97M-V, r²SCAN+rVV10, in a triple-zeta basis, in the DFT code, 8 runs (2 to 16 atoms): 3 to 20 s each on 8 vCPUs (AMD EPYC).", "CCSD(T) of a molecule or a capped cluster in a triple-zeta basis, with MP2 in a quadruple-zeta one, in the DFT code, 5 runs (11 to 16 atoms): 22 to 61 s each on 16 vCPUs (AMD EPYC, Intel Xeon).", "CCSD(T) of a molecule or a capped cluster in a triple-zeta basis, with MP2 in a quadruple-zeta one, in the DFT code, 3 runs (2 to 3 atoms): 4 to 5 s each on 8 vCPUs (AMD EPYC)."]}